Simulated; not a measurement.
{"formula": "Cu2P2O7", "space_group": "C2/m", "property": "refractive index and optical absorption", "method": {"name": "r²SCAN by independent particles, moved to HSE06's gap, without excitons, local fields, phonons or spin–orbit coupling", "program": "dft", "known_error": "We have no test on magnets, and in our tests on 54 other crystals with direct gaps over 1.2 eV, it missed the refractive index measured below the gap by 3% on average."}, "notes": ["The onsets share the error of HSE06's gap. In our tests on nine magnetic oxides of copper, HSE06's gap was always wider than the measured one, by 1.4 eV on average.", "The remaining notes are on the crystal's structure and ground state.", "r²SCAN can choose the wrong magnetic order, or give one to a crystal that really has none."], "caution": "Some of these results are doubtful; see the notes after them.", "values": {"refractive_index_at_long_wavelengths": 1.75, "electronic_permittivity": 3.08, "refractive_index_at_589_nm": 1.79, "refractive_index_at_589_nm_by_polarisation": {"at 28° from a": 1.65, "at 48° from c": 1.83, "along b": 1.87}, "birefringence_at_long_wavelengths": 0.19, "birefringence_at_589_nm": 0.219, "abbe_number": 31, "onset_of_direct_absorption_at_1_per_μm_eV": 4.34, "onset_above_band_gap_eV": 0.1, "onset_of_direct_absorption_at_10_per_μm_eV": 4.63, "direct_absorption_at_589_nm_per_μm": 0, "efficiency_of_an_ideal_solar_cell_0.5_μm_thick_by_direct_absorption_percent": 0.0}, "structure": {"cell": {"a": 6.947, "b": 8.122, "c": 4.576, "beta": 110.08}, "sites": [["Cu", "4g", 0, 0.3118, 0], ["P", "4i", 0.199, 0, 0.4085], ["O", "2c", 0, 0, 0.5], ["O", "4i", 0.3786, 0, 0.7224], ["O", "8j", 0.2018, 0.1551, 0.2275]], "relaxed_in": "r²SCAN", "starting_structure": "a calculated one from the Materials Project"}, "ground_state": {"method": "r²SCAN", "program": "dft", "energy_above_hull_meV_per_atom": 0, "magnetic_order": "antiferromagnetic"}, "notes_on_the_results": {"notes": ["Every transition is moved up by 2.71 eV, which makes the least direct gap 4.34 eV, as in HSE06. The band gap in HSE06 is 4.24 eV, and without phonons nothing is absorbed between the two.", "The transition across r²SCAN's least direct gap is weak: its Kane energy 2|p|²/m is 0.02 eV, as a mean over polarisations. No transition at that point up to 3.0 eV higher has a mean Kane energy of 1 eV.", "The polarisations' onsets lie close together: their spread, from where one reaches 1 per μm to where all do, is 0.06 eV.", "Up to 11 eV, the mean ε₂, smoothed by 0.1 eV, has 5 peaks, of which the lowest in energy and the most prominent are 2.6 at 4.8 eV, 2.2 at 5.5 eV, 0.90 at 6.5 eV and 0.80 at 8.9 eV.", "The shift exceeds the gap that it corrects, so the strength of the absorption near the edge is uncertain. Where that absorption is strong, the index is uncertain too, even at long wavelengths. In a magnet one shift for all transitions is crude, and those within an ion's own shell, which colour many such crystals, are missing. Local fields, which are strong in a molecule or a molecular ion, would lower the index most along its bonds, and can halve the birefringence.", "The remaining notes are on the crystal's structure and ground state.", "The crystal's relaxation began in space group C2 with 11 atoms in the primitive cell, and ended within 0.03 Å of the higher symmetry of space group C2/m.", "Without a U, the gap in r²SCAN of a compound with moments on an open d shell can be several times too narrow."]}, "run_times": {"this_property": ["HSE06 single point with band energies (22 atoms, 45 k-points, bands at 10 k-points, spin-polarised): 57 s on 16 vCPUs (AMD EPYC).", "r²SCAN single point with independent-particle optics (22 atoms, 162 k-points, 147 bands, k·p interpolation between the k-points, spin-polarised): 85 s on 16 vCPUs (AMD EPYC).", "r²SCAN single point with independent-particle optics (22 atoms, 162 k-points, 1 k-point for the optics, 30 empty bands, spin-polarised): 53 s on 16 vCPUs (AMD EPYC).", "Together these used 52 vCPU-minutes."]}}